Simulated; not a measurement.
{"formula": "Eu3Mn2AmO8", "space_group": "Amm2", "property": "band gap", "method": {"name": "HSE06, without phonons or spin–orbit coupling", "program": "dft", "known_error": "In our tests HSE06 left no gap in two magnets that are measured to have one of about 1 eV or more."}, "notes": ["The calculation keeps the crystal's symmetry, so it could miss a gap that needs orbitals or charges to order, or atoms to pair.", "The remaining notes are on the crystal's structure and ground state.", "One compound that might be among its lowest competing phases, EuMn₄Am₃O₁₂ (structure by analogy, space group Pm, with 20 atoms in its primitive cell), went uncalculated, so the energy above the hull may be too low.", "Nearly all the compounds of Am from which the hull is built are copies of like elements' compounds, so a missing competing phase is likelier than usual.", "r²SCAN can make the volume of a compound of divalent Eu 5% too small. It also binds trivalent Eu too weakly, by about 0.6 eV for each Eu atom beyond its usual error, in our test against measurement.", "A partly filled 5f shell has several states in r²SCAN, and a calculation can end in one that is up to 0.1 eV per atom above the lowest, with another gap and another ranking of the magnetic orders. In our tests against measurement, r²SCAN bound trivalent americium too weakly, by about 0.8 eV for each Am atom, and tetravalent by 0.4. So it can make americium divalent where it really isn't.", "The ground state's moments on americium are the spins alone, without the orbital moments that spin–orbit coupling brings. In trivalent americium, the usual kind, the orbital moment cancels the spin, so americium may really have no moment.", "r²SCAN+U can choose the wrong magnetic order, or give one to a crystal that really has none."], "caution": "The crystal's structure or ground state is in some doubt; see the notes after the results.", "structure": {"cell": {"a": 5.379, "b": 5.38, "c": 12.541}, "sites": [["Eu", "2a", 0, 0, 0.0006], ["Eu", "2a", 0, 0, 0.2866], ["Eu", "2b", 0.5, 0, 0.5], ["Mn", "2a", 0, 0, 0.6421], ["Mn", "2b", 0.5, 0, 0.1435], ["Am", "2b", 0.5, 0, 0.7855], ["O", "2a", 0, 0, 0.4694], ["O", "2a", 0, 0, 0.8175], ["O", "2b", 0.5, 0, 0.3175], ["O", "2b", 0.5, 0, 0.9656], ["O", "8f", 0.2506, 0.2495, 0.6435]], "relaxed_in": "r²SCAN+U (U = 1.7 eV on Mn)", "starting_structure": "a guess, made by putting other elements into another crystal's structure, with its cell estimated from like compounds, by learned potentials and a fit to DFT's volumes"}, "values": {"band_gap_eV": 0.0, "sizes_of_the_largest_moments_within_atomic_spheres_μB": {"Eu": 6.39, "Am": 5.39, "Mn": 3.39}}, "ground_state": {"method": "r²SCAN+U", "program": "dft", "energy_above_hull_meV_per_atom": 30, "band_gap_eV": 0.0, "magnetic_order": "antiferromagnetic", "kind_of_order_is_decided_in_this_method": false}, "notes_on_the_results": {"notes": ["The bands touch, cross or nearly do, so any gap is under 0.05 eV.", "The band edges aren't followed once the gap has closed, so how far the bands overlap or have crossed is unknown.", "The remaining notes are on the crystal's structure and ground state.", "Its Eu has a moment of about 6 μB, which marks it as trivalent, or nearly so. The real trivalent ion has no moment in its ground state, since its orbital moment, which is left out here, cancels its spin. r²SCAN+U also puts its one empty majority-spin 4f level at or just above the Fermi level, which closes any real gap or makes it far too narrow.", "r²SCAN puts europium's filled 4f states too high, which often closes a gap. In that functional the crystal's electrons nearly fill whole bands, so the real one may well be a semiconductor. r²SCAN puts the filled 5f levels of americium too high and the empty ones too low, which can close a gap.", "A further run with spin–orbit coupling ended with markedly other moments than the ground state's, which may or may not be the coupling's doing."]}, "run_times": {"this_property": ["HSE06 single point with band energies, with its SCF unconverged, 3 runs (28 atoms, 75 k-points, bands at 15 k-points, spin-polarised): 4.9 to 33 min each on 32 vCPUs (Intel Xeon), summing to 49 min.", "HSE06 single point with band energies (28 atoms, 75 k-points, bands at 15 k-points, spin-polarised): 63 min on 32 vCPUs (Intel Xeon).", "PBEsol+U single point, 3 runs (28 atoms, 8 k-points, spin-polarised): 41 s to 2.7 min each on 4 vCPUs, summing to 4.3 min.", "PBEsol+U search for the lowest filling of the orbitals (28 atoms, 8 k-points, spin-polarised, light settings): 21 min on 4 vCPUs (AMD EPYC).", "PBEsol+U single point, with its SCF unconverged (28 atoms, 8 k-points, spin-polarised): 2.9 min on 4 vCPUs (Intel Xeon).", "Together these used 62 vCPU-hours."]}}